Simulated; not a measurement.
{"formula": "CaLaPtCu", "space_group": "Amm2", "property": "surface energy and work function", "of": {"face": "(0 1 1)", "terminations": ["Ca, with Pt at 1.09 Å beneath it as cut", "La, with Cu at 1.12 Å beneath it as cut"]}, "method": {"name": "r²SCAN on a slab", "program": "dft", "known_error": "In our r²SCAN tests, work functions were 0.2 eV too low on average and up to 0.7 (37 faces of 16 crystals), and five elements' mean surface energies within 21% of measurement; compounds' are untested."}, "notes": ["The surface stress is rough: in our test on one face of a metal, it went from 0.8 to 1.9 N/m with the mesh and the thickness.", "The slab's two sides differ, so its energy and stress are their means, and any pair of numbers is in the order of the terminations.", "The slab is bare and stoichiometric. A learned potential (PET-OMat) chose its cut and starting positions, from which r²SCAN relaxed it, with its middle held. A reconstruction may have been missed, and no other thickness was tried.", "The values leave out spin–orbit coupling."], "structure": {"cell": {"a": 4.319, "b": 4.079, "c": 11.018}, "sites": [["Ca", "2a", 0, 0, 0], ["La", "2b", 0.5, 0, 0.2771], ["Pt", "2a", 0, 0, 0.715], ["Cu", "2b", 0.5, 0, 0.5708]], "relaxed_in": "r²SCAN", "starting_structure": "a calculated one from the Alexandria database", "slab": {"atoms": 16, "thickness_A": 15.3, "surface_cell": {"a": 4.32, "b": 5.87, "gamma": 90.0}}}, "values": {"mean_surface_energy_J_per_m2": 1.0, "work_function_eV": [2.51, 2.4], "mean_tensile_surface_stress_averaged_over_directions_N_per_m": 1.3, "outer_atoms_move_out_from_slab_middle_A": [{"Ca": -0.08}, {"La": -0.18}]}, "ground_state": {"method": "r²SCAN", "program": "dft", "energy_above_hull_meV_per_atom": 18, "magnetic_order": "none"}, "notes_on_the_results": {"notes": ["The cut breaks 15.8 Ca–La (3.74 to 3.85 Å), 7.9 Ca–Cu (3.07 Å), 7.9 La–Pt (3.05 Å), 3.9 Ca–Pt (3.13 Å) and 3.9 La–Cu (3.05 Å) bonds per nm², for the two new faces together.", "Another cut of this face gives 1.03 J/m², as the mean of its two sides."]}, "run_times": {"this_property": ["The learned potential PET-OMat, first guess at the structure, which DFT may not use (4 atoms): 7 s on 4 vCPUs (AMD EPYC).", "The learned potential PET-OMat, screening and relaxations of candidate slabs, 3 runs (at most 112 atoms): from 23 s (1 face) to 85 s (12 faces) on 16 vCPUs (AMD EPYC), summing to 2.3 min.", "r²SCAN relaxation in a fixed cell, 5 runs (cell with vacuum): from 14 s (12 atoms, 81 k-points, 4 steps) to 2.6 min (32 atoms, 36 k-points, 4 steps) on 16 vCPUs, summing to 7.2 min.", "r²SCAN single point, 8 runs: from 10 s (4 atoms, 3,136 k-points) to 2.2 min (32 atoms, 70 k-points, cell with vacuum) on 16 vCPUs, summing to 7.2 min.", "r²SCAN single point, 2 runs (4 atoms): 81 s (2,210 k-points) and 82 s (2,184 k-points) on 4 vCPUs (Intel Xeon).", "Together these used 4.6 vCPU-hours.", "These runs were for 5 cuts of its faces together."]}}